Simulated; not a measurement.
{"formula": "KNdGeS4", "space_group": "P2_1", "property": "band gap", "method": {"name": "HSE06, without phonons or spin–orbit coupling", "program": "our DFT code", "known_error": "In our tests on six semiconductors with 4f electrons in the core, HSE06's gap was narrower than the measured one, mostly an edge of absorption, by 0.35 eV on average and by up to 0.6."}, "notes": ["HSE06's band edges were sought on its k-mesh, at points where the ground state's bands lie at or near their edges, and where its own levels pointed to a narrower gap. So a place that symmetry doesn't fix is usually taken from those bands, and is only rough.", "Real 4f levels can lie within the gap, and absorb light below it.", "Coordinates of k are in the reciprocal axes of the conventional cell.", "The remaining notes are on the crystal's structure and ground state.", "Nd is calculated as trivalent, with its 4f electrons held in the core, so their moment and levels are left out. Its PAW file is pslibrary's, regenerated with an added f projector that was set by agreement with VASP."], "structure": {"cell": {"a": 6.591, "b": 6.696, "c": 8.566, "beta": 107.71}, "sites": [["K", "2a", 0.2331, 0, 0.4353], ["Nd", "2a", 0.2706, 0.0131, 0.9467], ["Ge", "2a", 0.2804, 0.4831, 0.1843], ["S", "2a", 0.0823, 0.4804, 0.3467], ["S", "2a", 0.0818, 0.4322, 0.9273], ["S", "2a", 0.4767, 0.7433, 0.7693], ["S", "2a", 0.4833, 0.7525, 0.2157]], "relaxed_in": "r²SCAN+rVV10", "starting_structure": "a calculated one from the Materials Project"}, "values": {"band_gap_eV": 3.33, "gap_type": "indirect", "valence_top_at": "Γ", "conduction_bottom_at": "zone-boundary point k = (0.5, 0, 0)", "least_direct_gap_eV": 3.47, "least_direct_gap_at": "near k = (0.09, 0, −0.18)"}, "ground_state": {"method": "r²SCAN+rVV10", "program": "our DFT code", "energy_above_hull_meV_per_atom": 0, "band_gap_eV": 2.7, "magnetic_order_without_4f_moments": "none"}, "run_times": {"this_property": ["Our DFT code, HSE06 single point with band energies (14 atoms, 24 k-points, bands at 7 k-points): 2.3 min on 16 vCPUs (AMD EPYC)."]}}